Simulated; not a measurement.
{"formula": "Rb4CeSc3Te8", "space_group": "R-3m", "property": "magnetic ground state among collinear orders", "method": {"name": "r²SCAN+rVV10", "program": "dft", "known_error": "On compounds of Ce, Yb and the actinides in our tests, it told rightly whether a magnet has a net moment or is an antiferromagnet in 29 of 41, and gave moments to 30 of 43 that have no magnetic order."}, "notes": ["The moments are spins alone, and a site's is that within a sphere whose radius is about 0.4 of its atom's shortest bond.", "r²SCAN leaves the 4f electron of trivalent Ce at the Fermi level, which can make an insulator a metal. A partly filled 4f shell has several states in r²SCAN, and a calculation can end in one that is up to 0.1 eV per atom above the lowest.", "The ground state leaves out spin–orbit coupling, which may narrow or close its gap.", "Beside the open 4f shell of trivalent Ce, Eu or Yb, the gap in r²SCAN+rVV10 usually opens at the 4f levels, and was 4 to 8 times too narrow in our tests on five oxides.", "The moment on Ce is the spin alone, without the orbital moment, which opposes the spin and is usually larger."], "caution": "Some of these results are doubtful; see the notes after them.", "structure": {"cell": {"a": 8.8, "c": 25.212}, "sites": [["Rb", "3a", 0, 0, 0], ["Rb", "9e", 0.5, 0, 0], ["Ce", "3b", 0, 0, 0.5], ["Sc", "9d", 0.5, 0, 0.5], ["Te", "6c", 0, 0, 0.2299], ["Te", "18h", 0.1577, 0.8423, 0.101]], "relaxed_in": "r²SCAN+rVV10", "starting_structure": "a calculated one from the Alexandria database"}, "values": {"magnetic_order": "ferromagnetic", "kind_of_order_is_decided_in_this_method": false, "net_moment_μB_per_formula_unit": 1.0, "magnetisation_T": 0.021, "site_moments_μB": {"Ce": 1.04}, "list_of_orders": [{"order": "spins opposed in none of the Ce–Ce pairs at 8.80 Å and all at 9.82 Å", "energy_meV_per_magnetic_atom": -202}, {"order": "spins opposed in 2/3 of the Ce–Ce pairs at 8.80 Å and 1/3 at 9.82 Å", "energy_meV_per_magnetic_atom": -0.3}, {"order": "spins opposed in 2/3 of the Ce–Ce pairs at 8.80 Å and 2/3 at 9.82 Å", "energy_meV_per_magnetic_atom": -0.3}, {"order": "parallel spins", "energy_meV_per_magnetic_atom": 0}]}, "ground_state": {"method": "r²SCAN+rVV10", "program": "dft", "energy_above_hull_meV_per_atom": 18}, "notes_on_the_results": {"notes": ["By their coarse meshes of k-points, the list's energies can be several meV off.", "The magnetic order is undecided, since the lowest states are too close to rank with confidence. One of them has opposed spins and no net moment, and the values are for another.", "This is the lowest state found from five collinear starts. The list's distances and energies, per Ce, are from rougher runs with fewer k-points, on the structure relaxed from parallel spins. With the full k-points, and relaxed only where that promised a gain, the best other state lies within 0.1 meV per Ce of it. The list leaves out the state without moments, which lies at +487.", "The rougher runs and the final ones disagree by far more than their k-points explain, so they probably reached different fillings of the orbitals. So the differences from parallel spins in the list aren't couplings of the spins, and the order is in doubt.", "Its bands and formation energy have no values with spin–orbit coupling, since the further runs for that didn't find the crystal's gap again, even without the coupling.", "The sizes of their spin moments in μB with the coupling, and in brackets without it, are: Ce 1.02 (0.99), net 0.99 (1.00) per formula unit."]}}